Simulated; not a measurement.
{"formula": "LaCuO3", "space_group": "Pm-3m", "property": "Raman spectrum", "method": {"name": "harmonic modes at Γ, from force constants by displacements in r²SCAN", "program": "The DFT code, with our own scripts for the modes and their symmetries", "known_error": "In our tests on 11 magnets with a gap, ten of them with a U, half of 62 measured Raman lines were met within 1.2%, and nine in ten within 3.8%."}, "notes": ["The magnetic order has less symmetry than the atoms, and the modes are averaged over its domains, so any splitting that it causes is left out.", "Scattering by magnons is left out.", "The remaining notes are on the crystal's structure and ground state.", "A real form can lie above another if it is made at high pressure or temperature. DFT can also misrank two forms, as r²SCAN puts rutile above anatase, and hcp Co above bcc.", "r²SCAN can choose the wrong magnetic order, or give one to a crystal that really has none."], "caution": "Some of these results are doubtful; see the notes after them.", "structure": {"cell": {"a": 3.841}, "sites": [["La", "1a", 0, 0, 0], ["Cu", "1b", 0.5, 0.5, 0.5], ["O", "3c", 0, 0.5, 0.5]], "relaxed_in": "r²SCAN", "starting_structure": "a measured one from the Crystallography Open Database"}, "values": {"lines_allowed_by_symmetry": 0, "strongest_line_cm-1": null, "strongest_line_percent_of_area": null, "strongest_line_efficiency_1e-9_per_cm_per_sr": 0, "total_efficiency_1e-9_per_cm_per_sr": 0, "lines": [], "optical_modes_by_where_symmetry_allows_them": {"infrared": "3T1u", "neither Raman nor infrared": "T2u"}}, "ground_state": {"method": "r²SCAN", "program": "dft", "energy_above_hull_meV_per_atom": 18, "magnetic_order": "antiferromagnetic"}, "notes_on_the_results": {"notes": ["There is no first-order Raman line. Weaker scattering by pairs of phonons isn't calculated.", "Its harmonic spectrum, by frozen waves, has a mode of 163i cm⁻¹ at R, so the crystal may distort at 0 K, and all of this is for the undistorted structure.", "The remaining notes are on the crystal's structure and ground state.", "The crystal's relaxation began in space group P4/mmm with 5 atoms in the primitive cell, and ended within 0.03 Å of the higher symmetry of space group Pm-3m.", "The crystal lies 18 meV per atom above another structure of this formula, a measured one (COD 1551940) in space group R-3c.", "Without a U, the gap in r²SCAN of a compound with moments on an open d shell can be several times too narrow."]}, "run_times": {"this_property": ["r²SCAN finite-difference Γ-point phonons with their ground state (10 atoms, 192 k-points, spin-polarised): 4.3 min on 16 vCPUs (AMD EPYC)."]}}